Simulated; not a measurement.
{"formula": "SrCoPoO5", "space_group": "C2/c", "property": "relaxed structure and formation energy", "method": {"name": "r²SCAN+U (U = 2.3 eV on Co)", "program": "our DFT code", "known_error": "On oxides and halides with a U in our tests, it missed measured formation enthalpies by 0.03 eV per atom and volumes by 1% on average."}, "notes": ["DFT took every step of the relaxation. No distortion of lower symmetry was looked for, except any that an order of spins or orbitals brings, so the crystal may be unstable against one.", "The values with spin–orbit coupling rest on a further run, with no atom moved and the spins started along c. All the others leave it out. In our tests on six compounds, our DFT code and VASP differed by 0.01 eV per atom on average in the coupling's effect on the formation energy.", "The hull is built from a list of measured and predicted phases of these elements, in the same method. Most of those were relaxed by a learned potential and then loosely by DFT, which in a few left the potential's cell as it was.", "The energies of the metals with a U, and of O₂, F₂ and Cl₂, each have a shift that is fitted to measured formation enthalpies.", "The density takes Po's mass number as 209.", "A label such as O1 counts that element's sites, in the structure's order.", "Our list of phases has no other structure of this formula, so none was compared.", "Nearly all the compounds of Po from which the hull is built are copies of like elements' compounds, so a missing competing phase is likelier than usual.", "Polonium has no stable isotope, so this crystal is radioactive.", "Its gap is called direct or indirect in the zone of the magnetic cell, which is twice as large as the crystal's primitive cell and folds its bands.", "Without spin–orbit coupling, the gap in r²SCAN+U of a compound of Pb, Bi or Po can be far wider than the real one, as it is in PbTe and Bi₂Te₃.", "r²SCAN+U can choose the wrong magnetic order, or give one to a crystal that really has none."], "caution": "Some of these results are doubtful; see the notes after them.", "structure": {"cell": {"a": 7.005, "b": 9.598, "c": 7.721, "beta": 114.16}, "sites": [["Sr", "4e", 0, 0.3362, 0.25], ["Co", "4e", 0, 0.6899, 0.25], ["Po", "4a", 0, 0, 0], ["O", "4e", 0, 0.077, 0.25], ["O", "8f", 0.1025, 0.1975, 0.5979], ["O", "8f", 0.1938, 0.4449, 0.9202]], "relaxed_in": "r²SCAN+U (U = 2.3 eV on Co)", "before_relaxation": {"source": "a guess, made by putting other elements into another crystal's structure, with its cell estimated from like compounds, by learned potentials and a fit to DFT's volumes", "space_group": "C2/c", "cell": {"a": 6.855, "b": 9.689, "c": 7.725, "beta": 111.38}, "sites": [["Sr", "4e", 0, 0.3315, 0.25], ["Co", "4e", 0, 0.6911, 0.25], ["Po", "4a", 0, 0, 0], ["O", "4e", 0, 0.0648, 0.25], ["O", "8f", 0.0921, 0.1902, 0.5883], ["O", "8f", 0.207, 0.4485, 0.9141]]}}, "values": {"formation_energy_eV_per_atom": -1.625, "energy_above_hull_meV_per_atom": 73, "band_gap_eV": 0.28, "gap_is_direct": false, "least_direct_gap_eV": 0.33, "density_g_per_cm3": 6.11, "volume_Å3_per_atom": 14.8, "magnetic_order": "antiferromagnetic", "kind_of_order_is_decided_in_this_method": true, "net_moment_μB_per_formula_unit": 0.0, "formation_energy_with_spin_orbit_eV_per_atom": -1.534, "band_gap_with_spin_orbit_eV": 0.3, "dimensions_of_bonding": 3, "is_polar": false, "nearest_neighbours_Å": {"Co–O": 1.94, "Po–O": 2.04, "Sr–O": 2.49}, "neighbours": {"Sr": "9 O (7 at 2.49 to 2.81 and 2 at 3.50 Å) and 1 Co at 3.39 Å [4 more O at 3.99 to 4.10 Å]", "Co": "4 O (2 at 1.94 and 2 at 1.95 Å) [CoO₄ tetrahedron, angles 97 to 117°]", "Po": "6 O (2 at 2.04, 2 at 2.06 and 2 at 2.07 Å) [PoO₆ octahedron, angles 83 to 97°]", "O1": "2 Po at 2.07 Å (138° apart) and 1 Sr at 2.49 Å", "O2": "1 Co at 1.94 Å, 1 Po at 2.06 Å (Co–O–Po 125°) and 2 Sr at 2.56 and 2.81 Å", "O3": "1 Co at 1.95 Å, 1 Po at 2.04 Å (Co–O–Po 137°) and 2 Sr at 2.55 and 3.50 Å"}, "shortest_distances_of_other_pairs_Å": {"Co–Po": 3.55, "Sr–Po": 3.6, "Po–Po": 3.86}, "lowest_mixture_of_other_formulas": [{"formula": "SrPo3O8", "space_group": "C2/c", "share_of_atoms": 0.417, "formation_energy_eV_per_atom": -1.483, "structure_is_by_analogy": true}, {"formula": "SrCo3O6", "space_group": "C2", "share_of_atoms": 0.278, "formation_energy_eV_per_atom": -1.619, "structure_is_by_analogy": true}, {"formula": "Sr3PoO6", "space_group": "P2_1/c", "share_of_atoms": 0.208, "formation_energy_eV_per_atom": -2.419, "structure_is_by_analogy": true}, {"formula": "Co3O4", "space_group": "Fd-3m", "share_of_atoms": 0.097, "formation_energy_eV_per_atom": -1.309, "structure_is_from": "the Materials Project"}], "energy_above_that_mixture_meV_per_atom": 73}, "notes_on_the_results": {"notes": ["Through its 9 O, Sr shares edges with 4 Sr, 3 Co and 4 Po, and corners with 2 Co and 2 Po. Through its 4 O, Co shares edges with 3 Sr, and corners with 2 Sr and 4 Po. Through its 6 O, Po shares edges with 4 Sr, and corners with 2 Sr, 4 Co and 2 Po (Po–O–Po 138°).", "The formation energy is relative to fcc Sr (ferromagnetic in r²SCAN, unlike the real metal; the moments lower that metal by about 8 meV per Sr atom), Co's fitted energy, simple cubic Po and O₂'s fitted energy.", "The relaxed crystal is itself among the listed phases, one built by analogy with a form of SrCoTeO₅.", "Occupations of the d shells' natural orbitals, out of 1 for each spin, with U = 2.3 eV on Co: Co, majority 1.00, 0.99 × 2, 0.97 × 2 and minority 0.99, 0.95, 0.12 × 2, 0.10.", "The electrons with a U may settle in several states, and this is the lowest that a search found in this cell.", "Spin–orbit coupling changes the gap by at most a third, and on average narrows the direct gaps by under a third of the least one, so the bands are taken not to be inverted by it. Its band edges weren't searched for again with spin–orbit coupling, so its gap with that may be too wide."]}, "run_times": {"relaxation_and_ground_state": ["Our DFT code, r²SCAN+U single point, 9 runs: from 52 s (32 atoms, 12 k-points, spin-polarised, light settings) to 2.2 min (16 atoms, 48 k-points, light settings) on 4 vCPUs (Intel Xeon), summing to 13 min.", "Our DFT code, r²SCAN+U single point, 12 runs: from 26 s (32 atoms, 24 k-points, spin-polarised, light settings) to 80 s (32 atoms, 90 k-points, spin-polarised) on 16 vCPUs, summing to 9.1 min.", "Our DFT code, r²SCAN+U search for the lowest filling of the orbitals, 2 runs (spin-polarised, light settings): 35 s (32 atoms, 6 k-points) and 2.2 min (16 atoms, 12 k-points) on 4 vCPUs (Intel Xeon).", "Our DFT code, r²SCAN+U relaxation, 3 runs (16 atoms): from 31 s (180 k-points, 2 steps) to 5.1 min (84 k-points, spin-polarised, 14 steps) on 16 vCPUs (Intel Xeon), summing to 7.7 min.", "Our DFT code, r²SCAN+U single point with band energies, 3 runs (32 atoms, spin-polarised): from 49 s (24 k-points, bands at 14 k-points) to 3.5 min (90 k-points, bands at 123 k-points) on 16 vCPUs (Intel Xeon), summing to 6.1 min.", "Our DFT code, r²SCAN+U+SOC single point with band energies (32 atoms, 24 k-points, bands at 14 k-points): 10 min on 16 vCPUs (Intel Xeon).", "Together these used 9.9 vCPU-hours."]}}